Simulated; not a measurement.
{"formula": "HfZr4Fe5", "space_group": "P4/mmm", "property": "Bader charges", "method": {"name": "r²SCAN, with Bader's analysis of the density", "program": "our DFT code", "known_error": "In our tests on over 100 crystals, our DFT code's and VASP's mean charges of an element differed by 0.01 e in the median, and by about 0.3 e at most, in perchlorates, where our DFT code's match a calculation with all the electrons."}, "notes": ["A Bader charge is not an oxidation state: in a salt it's usually smaller, and in an alloy it also counts how the atoms share the space.", "Our own script averages the atoms' charges, and gives any maximum of the density on a bond between two like atoms of a non-metal or metalloid to those atoms.", "Electrons between the atoms, as in an electride, count as an atom's unless the density has a maximum there.", "The values leave out spin–orbit coupling.", "The remaining notes are on the crystal's structure and ground state.", "r²SCAN puts the magnetic metals Cr, Fe and Co too low in energy beside many of their compounds, so one that has been made can seem unstable, most of all where that element is among its competing phases.", "r²SCAN can give a metal moments that are too large, or that the real one lacks, and can choose the wrong order."], "values": {"mean_charges_e": {"Hf": 1.24, "Zr": 1.23, "Fe": -1.24}, "mean_basin_volumes_Å3": {"Hf": 14.3, "Zr": 14.3, "Fe": 17.7}}, "structure": {"cell": {"a": 3.19, "c": 15.711}, "sites": [["Hf", "1a", 0, 0, 0], ["Zr", "2g", 0, 0, 0.1987], ["Zr", "2g", 0, 0, 0.3996], ["Fe", "1d", 0.5, 0.5, 0.5], ["Fe", "2h", 0.5, 0.5, 0.0984], ["Fe", "2h", 0.5, 0.5, 0.2992]], "relaxed_in": "r²SCAN", "starting_structure": "a calculated one from the Alexandria database"}, "ground_state": {"method": "r²SCAN", "program": "our DFT code", "energy_above_hull_meV_per_atom": 118, "magnetic_order": "antiferromagnetic"}, "run_times": {"this_property": ["Our DFT code, r²SCAN single point with Bader charges (20 atoms, 256 k-points, spin-polarised): 1.9 min on 16 vCPUs (AMD EPYC)."]}}